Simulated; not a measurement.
{"formula": "CrSbS3", "space_group": "Pnma", "property": "Mössbauer parameters", "of": {"nucleus": "121Sb"}, "method": {"name": "r²SCAN+rVV10", "program": "dft", "known_error": "In our tests its isomer shifts missed 16 measured ones by 0.5 mm/s on average, and its quadrupole couplings missed 83 measured ones of various elements, three of them Sb's, by 10% in the median."}, "notes": ["The parameters are for atoms at rest. The coupling is eQVzz, for a tabulated quadrupole moment Q of −543 mb (Stone, IAEA, INDC(NDS)-0833, 2021).", "The hyperfine field rests on the calculated magnetic order, leaves out its orbital and dipolar parts, and isn't given as a value. At Sb in Pd₂MnSb it was 15% too large (Phys. Rev. C 13, OSTI 7362589).", "The isomer shift is against InSb, from the density at the nucleus by a straight line that is fitted to measured shifts. In our tests that line put InSb itself at +0.47 mm/s, and not at zero. How well it ranks similar crystals hasn't been tested.", "Spin–orbit coupling is left out, which can move the gradients at and beside Sb. In our tests it moved some heavy elements' by next to nothing, and Bi's in Bi₂Se₃ by over half.", "The gradients are those of the magnetic state, whose order, uneven filling of the orbitals or slight distortion can give a site a gradient or an asymmetry that the structure's symmetry forbids.", "The remaining notes are on the crystal's structure and ground state.", "Without a U, the gap in r²SCAN+rVV10 of a compound with moments on an open d shell can be several times too narrow.", "r²SCAN+rVV10 can choose the wrong magnetic order, or give one to a crystal that really has none."], "values": {"sites": {"Sb": {"isomer_shift_mm_per_s": -5.72, "quadrupole_coupling_mm_per_s": 8.97, "Vzz_1e21_V_per_m2": -20.5, "asymmetry": 0.13, "Vzz_axis": "at 56° to its shortest bond (to S)", "contact_hyperfine_field_T": null}}}, "structure": {"cell": {"a": 8.773, "b": 3.632, "c": 12.758}, "sites": [["Cr", "4c", 0.157, 0.25, 0.0451], ["Sb", "4c", 0.0262, 0.25, 0.6623], ["S", "4c", 0.1719, 0.25, 0.4884], ["S", "4c", 0.2881, 0.25, 0.2122], ["S", "4c", 0.4996, 0.25, 0.606]], "relaxed_in": "r²SCAN+rVV10", "starting_structure": "a calculated one from the Materials Project"}, "ground_state": {"method": "r²SCAN+rVV10", "program": "dft", "energy_above_hull_meV_per_atom": 0, "magnetic_order": "ferromagnetic"}, "notes_on_the_results": {"notes": ["At Sb the calculation gives a contact hyperfine field of −13.5 T, counted as positive along the crystal's net spin moment.", "By Löwdin's projections, Sb's valence shell holds 1.85 s and 2.38 p electrons, of which the p orbital along the axis of Vzz holds 0.91 electrons, and the two across it 0.73 each on average. These counts move charge from anions to cations, so they compare only between sites with like neighbours, and to about 0.03 electron. So small an imbalance says little about the gradient. In a few test crystals an s electron was worth about −19 mm/s of shift, and a p electron +1."]}, "run_times": {"this_property": ["r²SCAN+rVV10 single point with electric field gradients (20 atoms, 112 k-points, spin-polarised): 37 s on 16 vCPUs (Intel Xeon).", "r²SCAN+rVV10 single point (20 atoms, 112 k-points, spin-polarised): 49 s on 16 vCPUs (Intel Xeon).", "Together these used 23 vCPU-minutes."]}}